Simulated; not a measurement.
{"formula": "Ce6TiSi2S14", "space_group": "P3", "property": "Bader charges", "method": {"name": "r²SCAN, with Bader's analysis of the density", "program": "our DFT code", "known_error": "In our tests on over 100 crystals, our DFT code's and VASP's mean charges of an element differed by 0.01 e in the median, and by about 0.3 e at most, in perchlorates, where our DFT code's match a calculation with all the electrons."}, "notes": ["Sites are numbered by element in the order of the structure's list, and are given only where an element's atoms differ by 0.05 e or more.", "A Bader charge is not an oxidation state: in a salt it's usually smaller, and in an alloy it also counts how the atoms share the space.", "Our own script averages the atoms' charges, and gives any maximum of the density on a bond between two like atoms of a non-metal or metalloid to those atoms.", "The remaining notes are on the crystal's structure and ground state.", "r²SCAN leaves the 4f electron of trivalent Ce at the Fermi level, which can make an insulator a metal. A partly filled 4f shell has several states in r²SCAN, and a calculation can end in one that is up to 0.1 eV per atom above the lowest.", "Beside the open 4f shell of trivalent Ce, Eu or Yb, the gap in r²SCAN usually opens at the 4f levels, and was 4 to 8 times too narrow in our tests on five oxides.", "r²SCAN can choose the wrong magnetic order, or give one to a crystal that really has none."], "caution": "The crystal's structure or ground state is in some doubt; see the notes after the results.", "values": {"mean_charges_e": {"Ce": 1.89, "Ti": 1.55, "Si": 2.72, "S": -1.31}, "charges_of_unlike_sites_e": {"S1": -1.39, "S2": -1.38, "S3": -1.26, "S4": -1.34, "S5": -1.25, "S6": -1.34}, "mean_basin_volumes_Å3": {"Ce": 20.1, "Ti": 10.5, "Si": 5.4, "S": 27.4}}, "structure": {"cell": {"a": 10.258, "c": 5.771}, "sites": [["Ce", "3d", 0.1254, 0.3564, 0], ["Ce", "3d", 0.3579, 0.2326, 0.5031], ["Ti", "1a", 0, 0, 0.2693], ["Si", "1b", "1/3", "2/3", 0.4125], ["Si", "1c", "2/3", "1/3", 0.9197], ["S", "1b", "1/3", "2/3", 0.776], ["S", "1c", "2/3", "1/3", 0.2832], ["S", "3d", 0.0822, 0.2404, 0.5038], ["S", "3d", 0.1136, 0.5884, 0.274], ["S", "3d", 0.2405, 0.1554, 0.0315], ["S", "3d", 0.5241, 0.1138, 0.7809]], "relaxed_in": "r²SCAN", "starting_structure": "a guess, made by putting other elements into another crystal's structure, and relaxing or resizing it with learned potentials"}, "ground_state": {"method": "r²SCAN", "program": "our DFT code", "energy_above_hull_meV_per_atom": 0, "magnetic_order": "ferromagnetic", "kind_of_order_is_decided_in_this_method": false}, "notes_on_the_results": {"notes": ["The remaining notes are on the crystal's structure and ground state.", "The magnetic order is undecided, since the lowest states are too close to rank with confidence."]}, "run_times": {"this_property": ["Our DFT code, r²SCAN single point with Bader charges, with its SCF unconverged (23 atoms, 112 k-points, spin-polarised): 30 min on 16 vCPUs (Intel Xeon).", "Our DFT code, r²SCAN single point with Bader charges (23 atoms, 112 k-points, spin-polarised): 30 min on 16 vCPUs (Intel Xeon).", "Together these used 16 vCPU-hours."]}}